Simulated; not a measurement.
{"formula": "BaCa2PbCl8", "space_group": "P2/m", "property": "orbital make-up of the electronic states", "method": {"name": "r²SCAN+rVV10, with Löwdin's projections of the states", "program": "our DFT code", "known_error": "In our tests on 61 crystals, our DFT code and VASP agreed within 0.05 eV on a centre and 1 point on a share nine times in ten, but another choice of orbitals often changes a share by 10 to 60% of itself, and typically moves a centre by 0.1 eV, or by 0.3 for an early metal's d and 0.7 for a metal's p."}, "notes": ["Our DFT code projects the states on free atoms' orbitals, made orthogonal by Löwdin's method, and our own script averages over energy, so counts and shares are approximate.", "A shell's centre is the mean energy of the middle 80% of its filled states, over all its element's atoms, and its marks are the means around their 10% and 90% points. Its count includes its share of the bonds, so a formally empty shell has one too.", "Energies are from the valence-band top, and states are counted down to −17 eV. A shell may have gaps between its marks, so its centre is a mean and needn't be a level. Weight in a distant band can pull a mark far out, and the centre too.", "The shares of the highest filled and the lowest empty state are means over any states that are degenerate with them. Those within 0.3 eV can differ, since a flatter band nearby can outweigh that state.", "The rest of the states lies in shells that aren't named, such as most elements' outer s, or in no orbital, as between the atoms. Most metals' empty p shells aren't projected on, so their neighbours' counts and shares take in part of that weight.", "The empty d shells of Ba and Ca are projected on for the shares, and not for the counts.", "The d shells of Ba and Ca are wide enough to take in part of the neighbours' states, so their weight in the filled states can be too high.", "These states are calculated without spin–orbit coupling, which would split Ba 5p and Pb 6p.", "The remaining notes are on the crystal's structure and ground state.", "Without spin–orbit coupling, the gap in r²SCAN+rVV10 of a halide of Tl or Pb is typically about 10% too narrow.", "With spin–orbit coupling a gap in r²SCAN+rVV10 is usually too narrow, so it needn't be nearer the real one than the gap without."], "values": {"filled_shells": {"Ba 5p": {"electrons_per_atom": 6.0, "centre_eV": -10.89, "lower_mark_eV": -11.4, "upper_mark_eV": -10.7}, "Pb 6s": {"electrons_per_atom": 2.0, "centre_eV": -5.7, "lower_mark_eV": -7.4, "upper_mark_eV": -0.3}, "Pb 6p": {"electrons_per_atom": 1.2, "centre_eV": null, "lower_mark_eV": null, "upper_mark_eV": -2.0}, "Cl 3p": {"electrons_per_atom": 5.7, "centre_eV": -1.66, "lower_mark_eV": -2.6, "upper_mark_eV": -0.8}}, "shares_within_0.3_eV_of_the_valence_band_top_percent": {"Cl 3p": 77, "Pb 6s": 19, "Ca 3d": 2, "Ba 5d": 1, "the rest": 1}, "shares_within_0.3_eV_of_the_conduction_band_bottom_percent": {"Pb 6p": 64, "Cl 3p": 10, "Ca 3d": 10, "Ba 5d": 1, "the rest": 14}, "shares_of_the_highest_filled_state_percent": {"Cl 3p": 80, "Pb 6s": 19, "Ca 3d": 1, "the rest": 1}, "shares_of_the_lowest_empty_state_percent": {"Pb 6p": 70, "Cl 3p": 10, "Ca 3d": 9, "the rest": 12}}, "structure": {"cell": {"a": 6.528, "b": 8.654, "c": 6.506, "beta": 90.71}, "sites": [["Ba", "1a", 0, 0, 0], ["Ca", "2l", 0.5, 0.2546, 0.5], ["Pb", "1b", 0, 0.5, 0], ["Cl", "2m", 0.2715, 0, 0.6227], ["Cl", "2n", 0.2662, 0.5, 0.6413], ["Cl", "4o", 0.2663, 0.2622, 0.1528]], "relaxed_in": "r²SCAN+rVV10", "starting_structure": "a calculated one from the Alexandria database"}, "ground_state": {"method": "r²SCAN+rVV10", "program": "our DFT code", "energy_above_hull_meV_per_atom": 74, "magnetic_order": "none"}, "notes_on_the_results": {"notes": ["Part of Pb 6p lies far down, among the s bands, which pull its lower mark down to −14.0 eV, and can pull its centre too, which comes out at −4.40 eV, so neither is given as a value.", "The highest energy at which Ba 5p holds most of the states is −10.82 eV, and the next band begins 4.15 eV above that."]}, "run_times": {"this_property": ["Our DFT code, r²SCAN+rVV10 single point with density of states, 2 runs (12 atoms, 48 k-points, 567-point k-mesh for the density of states): 42 to 49 s each on 16 vCPUs (Intel Xeon).", "Of these, the runs added for the analysis of the shells (methods run: r²SCAN+rVV10) used 13 vCPU-minutes.", "Of these, the runs added for the analysis of the band edges (methods run: r²SCAN+rVV10) used 11 vCPU-minutes.", "A calculation may also rest on runs that weren't added for it."]}}